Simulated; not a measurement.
{"formula": "AuS", "space_group": "C2/m", "property": "electronic permittivity and Born charges", "method": {"name": "HSE06 perturbation theory, with the ions held, on the structure from r²SCAN+rVV10", "program": "dft", "known_error": "In our tests of HSE06 on 19 crystals without moments, the electronic permittivity was typically 2% from the measured one, and at worst 35% too low."}, "notes": ["The indices and the reflectance, at normal incidence, hold well below the gap and above the vibrations, and the polarisability is by Clausius and Mossotti's relation. A single permittivity is a mean over directions, and the single index and the reflectance follow from the mean electronic permittivity. The principal indices are listed lowest first, and the birefringence is their spread.", "Tensors have x along a and y in the plane of a and b, and a Born tensor is that of the atom at its site's listed position, with a row for each direction of the field. An element's sites are numbered in the structure's order.", "The structure's stability wasn't tested in HSE06.", "The values leave out spin–orbit coupling."], "caution": "Some of these results are doubtful; see the notes after them.", "values": {"electronic_permittivity": 9.66, "refractive_index": 3.11, "principal_refractive_indices": [2.413, 3.175, 3.615], "birefringence": 1.201, "reflectance_below_the_gap": 0.263, "electronic_polarisability_Å3_per_formula_unit": 7.64, "electronic_permittivity_tensor": [[5.98, 0, 0.8], [0, 13.1, 0], [0.8, 0, 9.93]], "born_charges_e": [{"site": "Au1", "mean": 0.18, "tensor": [[0.14, 0, -0.2], [0, 0.05, 0], [-0.15, 0, 0.35]]}, {"site": "Au2", "mean": 1.64, "tensor": [[0.23, 0, 0.07], [0, 3.91, 0], [0.43, 0, 0.79]]}, {"site": "S", "mean": -0.91, "tensor": [[-0.19, 0, 0.06], [0, -1.98, 0], [-0.14, 0, -0.57]]}]}, "structure": {"cell": {"a": 8.185, "b": 3.503, "c": 6.198, "beta": 103.95}, "sites": [["Au", "2a", 0, 0, 0], ["Au", "2d", 0, 0.5, 0.5], ["S", "4i", 0.1454, 0, 0.7252]], "relaxed_in": "r²SCAN+rVV10", "starting_structure": "a calculated one from the Open Quantum Materials Database"}, "ground_state": {"method": "r²SCAN+rVV10", "program": "dft", "energy_above_hull_meV_per_atom": 0, "magnetic_order": "none"}, "notes_on_the_results": {"notes": ["Those differ slightly, which adds to the error of any difference between the runs, and can by itself fail a check.", "The field's first k-mesh was too coarse, so HSE06's response is from a finer one.", "Light that passes straight through the layers has indices of 2.987 and 3.615, which differ by 0.628.", "Where the gap without exact exchange is narrow or closed, as it is here, HSE06's electronic permittivity can be far off.", "The remaining notes are on the crystal's structure and ground state.", "At its size, the gap in r²SCAN+rVV10 is typically 20 to 40% too narrow, by our tests, and can be under half the real one."]}, "run_times": {"this_property": ["HSE06 single point (4 atoms, 98 k-points): 8 s on 16 vCPUs (AMD EPYC).", "HSE06 DFPT permittivity and Born charges with their ground state (4 atoms, 98 k-points): 5.9 min on 16 vCPUs (AMD EPYC).", "r²SCAN DFPT permittivity and Born charges with their ground state (4 atoms, 98 k-points): 58 s on 4 vCPUs (AMD EPYC).", "r²SCAN DFPT permittivity and Born charges with their ground state (4 atoms, 240 k-points, further k-points of its own for the field's response): 23 s on 16 vCPUs (AMD EPYC).", "HSE06 DFPT permittivity and Born charges with their ground state (4 atoms, 400 k-points, further k-points of its own for the field's response): 74 s on 32 vCPUs (AMD EPYC).", "Together these used 2.4 vCPU-hours."]}}